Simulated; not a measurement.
{"formula": "C3H7MnNO7", "space_group": "P2_12_12_1", "property": "orbital make-up of the electronic states", "method": {"name": "r²SCAN+U+rVV10 (U = 1.7 eV on Mn), with Löwdin's projections of the states", "program": "our DFT code", "known_error": "In our tests on eleven compounds of Cr to Ni, VASP's U, which acts on other orbitals than our DFT code's, gave the d states 1 to 9 points more of the valence edge, in one made the lowest empty state another band's, and moved the d states' centre up by up to 0.4 eV and the anion's p down by up to 0.6 in the five where those were compared, while another choice of orbitals often changes a share by 10 to 60% of itself."}, "notes": ["Our DFT code projects the states on free atoms' orbitals, made orthogonal by Löwdin's method, and our own script averages over energy, so counts and shares are approximate.", "A shell's centre is the mean energy of the middle 80% of its filled states, over all its element's atoms, and its marks are the means around their 10% and 90% points. Its count includes its share of the bonds, so a formally empty shell has one too.", "Energies are from the valence-band top, and states are counted down to −12 eV. A shell may have gaps between its marks, so its centre is a mean and needn't be a level. Weight in a distant band can pull a mark far out, and the centre too.", "The U lowers the filled states of the shell that it acts on and raises the empty ones, so these figures depend on its size.", "The shares of the highest filled and the lowest empty state are means over any states that are degenerate with them. Those within 0.3 eV can differ, since a flatter band nearby can outweigh that state.", "The rest of the states lies in shells that aren't named, such as most elements' outer s, or in no orbital, as between the atoms. Most metals' empty p shells aren't projected on, so their neighbours' counts and shares take in part of that weight.", "The remaining notes are on the crystal's structure and ground state.", "In our tests on oxides of divalent Mn or Ni, the gap in r²SCAN with a U was mostly too narrow, by up to 1.8 eV.", "r²SCAN+U+rVV10 can choose the wrong magnetic order, or give one to a crystal that really has none."], "caution": "Some of these results are doubtful; see the notes after them.", "values": {"filled_shells": {"N 2p": {"electrons_per_atom": 3.6, "centre_eV": -8.84, "lower_mark_eV": -10.3, "upper_mark_eV": -4.9}, "H 1s": {"electrons_per_atom": 0.6, "centre_eV": -7.44, "lower_mark_eV": -10.6, "upper_mark_eV": -2.2}, "Mn 3d": {"electrons_per_atom": 5.2, "centre_eV": -2.04, "lower_mark_eV": -4.7, "upper_mark_eV": -0.1}, "C 2p": {"electrons_per_atom": 1.9, "centre_eV": -7.2, "lower_mark_eV": -10.1, "upper_mark_eV": -5.1}, "O 2p": {"electrons_per_atom": 4.7, "centre_eV": -4.52, "lower_mark_eV": -8.7, "upper_mark_eV": -2.0}}, "shares_within_0.3_eV_of_the_valence_band_top_percent": {"Mn 3d": 55, "O 2p": 40, "H 1s": 1, "C 2p": 1, "the rest": 4}, "shares_within_0.3_eV_of_the_conduction_band_bottom_percent": {"C 2p": 52, "O 2p": 31, "Mn 3d": 5, "H 1s": 1, "the rest": 11}, "shares_of_the_highest_filled_state_percent": {"Mn 3d": 53, "O 2p": 41, "H 1s": 1, "C 2p": 1, "the rest": 3}, "shares_of_the_lowest_empty_state_percent": {"C 2p": 52, "O 2p": 31, "Mn 3d": 4, "H 1s": 1, "the rest": 12}}, "structure": {"cell": {"a": 7.762, "b": 7.889, "c": 12.811}, "sites": [["N", "4a", 0.0027, 0.1356, 0.2682], ["H", "4a", 0.02, 0.6454, 0.7068], ["H", "4a", 0.0629, 0.1046, 0.338], ["H", "4a", 0.0858, 0.7321, 0.219], ["H", "4a", 0.0948, 0.174, 0.2132], ["H", "4a", 0.0838, 0.814, 0.0321], ["H", "4a", 0.2005, 0.5343, 0.2894], ["H", "4a", 0.216, 0.665, 0.4847], ["Mn", "4a", 0.0661, 0.9923, 0.588], ["C", "4a", 0.0974, 0.2146, 0.7708], ["C", "4a", 0.191, 0.2993, 0.0461], ["C", "4a", 0.1727, 0.7916, 0.966], ["O", "4a", 0.0425, 0.3595, 0.0438], ["O", "4a", 0.0826, 0.4919, 0.2723], ["O", "4a", 0.1175, 0.3607, 0.8089], ["O", "4a", 0.1351, 0.6797, 0.9008], ["O", "4a", 0.1941, 0.1172, 0.4612], ["O", "4a", 0.2017, 0.1448, 0.7092], ["O", "4a", 0.2433, 0.1975, 0.1156]], "relaxed_in": "r²SCAN+U+rVV10 (U = 1.7 eV on Mn)", "starting_structure": "a measured one from the Crystallography Open Database"}, "ground_state": {"method": "r²SCAN+U+rVV10", "program": "our DFT code", "energy_above_hull_meV_per_atom": 227, "magnetic_order": "antiferromagnetic"}, "notes_on_the_results": {"notes": ["What a shell has below the lowest energy that is counted, as in the 2s bands of N, O and F, is left out, so its count can be short. That limit may run through a band here, so the marks and centres of N 2p, H 1s and C 2p may depend on it."]}, "run_times": {"this_property": ["Our DFT code, r²SCAN+U+rVV10 single point with density of states (76 atoms, 48 k-points, 245-point k-mesh for the density of states, spin-polarised): 29 min on 16 vCPUs (Intel Xeon)."]}}